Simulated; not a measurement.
{"formula": "BaLaScO4", "space_group": "I4mm", "property": "second-order optical susceptibility", "method": {"name": "r²SCAN perturbation theory to third order, for the electrons at low frequency with the ions held", "program": "The DFT code, with our own scripts for the figures over directions", "known_error": "In our tests on 17 crystals with gaps over 1.5 eV in r²SCAN, a main entry was typically 15% from the one measured with infrared light and at worst 3 times it, in NaNO₂, and small entries were far rougher."}, "notes": ["The response has local fields but no excitons, and keeps r²SCAN's own gap, which is about 3.5 eV on its k-mesh, though a mesh can miss the band edges.", "d is half of χ⁽²⁾, in Voigt's notation with x, y and z along a, b and c. Symmetry, and Kleinman's at low frequency, gives the entries that aren't listed, and all change sign in the inverted crystal.", "A powder's d is Kurtz and Perry's root mean square over orientations, which ignores phase matching. The largest d is a size, without its sign.", "Miller's ratio is the powder's d over the cube of the mean linear susceptibility.", "The remaining notes are on the crystal's structure and ground state.", "The gap in r²SCAN is typically 20 to 30% too narrow, by our tests."], "caution": "Some of these results are doubtful; see the notes after them.", "values": {"powder_d_pm_per_V": 2.68, "largest_d_with_pump_and_harmonic_polarised_alike_pm_per_V": 3.21, "light_polarised_for_that_d": "at θ = 47° from z, at any φ", "d_pm_per_V": {"d31": -2.36, "d33": -1.97}, "refractive_indices_for_light_polarised": {"across c": 2.092, "along c": 2.15}, "miller_ratio_pm_per_V": 0.065}, "structure": {"cell": {"a": 4.08, "c": 12.904}, "sites": [["Ba", "2a", 0, 0, 0], ["La", "2a", 0, 0, 0.2857], ["Sc", "2a", 0, 0, 0.6454], ["O", "2a", 0, 0, 0.4697], ["O", "2a", 0, 0, 0.8097], ["O", "4b", 0, 0.5, 0.1585]], "relaxed_in": "r²SCAN", "starting_structure": "a calculated one from the Alexandria database"}, "ground_state": {"method": "r²SCAN", "program": "dft", "energy_above_hull_meV_per_atom": 47, "magnetic_order": "none"}, "notes_on_the_results": {"notes": ["A vibration at Γ is imaginary, at 67i cm⁻¹, so in r²SCAN the crystal would distort, unless zero-point motion or heat holds it. The values are for the structure as it stands."]}, "run_times": {"this_property": ["r²SCAN DFPT Raman tensors and χ⁽²⁾ with their ground state (7 atoms, 4×4×4 k-mesh, 6×6×6 k-mesh for the density and further k-points of its own for the field's response): 47 s on 16 vCPUs (Intel Xeon)."]}}